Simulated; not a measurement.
{"formula": "CsGaAl2Cl8", "space_group": "R-3", "property": "orbital make-up of the electronic states", "method": {"name": "r²SCAN+rVV10, with Löwdin's projections of the states", "program": "our DFT code", "known_error": "In our tests on 61 crystals, our DFT code and VASP agreed within 0.05 eV on a centre and 1 point on a share nine times in ten, but another choice of orbitals often changes a share by 10 to 60% of itself, and typically moves a centre by 0.1 eV, or by 0.3 for an early metal's d and 0.7 for a metal's p."}, "notes": ["Our DFT code projects the states on free atoms' orbitals, made orthogonal by Löwdin's method, and our own script averages over energy, so counts and shares are approximate.", "A shell's centre is the mean energy of the middle 80% of its filled states, over all its element's atoms, and its marks are the means around their 10% and 90% points. Its count includes its share of the bonds, so a formally empty shell has one too.", "Energies are from the valence-band top, and states are counted down to −17 eV. A shell may have gaps between its marks, so its centre is a mean and needn't be a level. Weight in a distant band can pull a mark far out, and the centre too.", "The shares of the highest filled and the lowest empty state are means over any states that are degenerate with them. Those within 0.3 eV can differ, since a flatter band nearby can outweigh that state.", "The rest of the states lies in shells that aren't named, such as most elements' outer s, or in no orbital, as between the atoms. Most metals' empty p shells aren't projected on, so their neighbours' counts and shares take in part of that weight.", "The empty d shell of Cs isn't projected on, so the other atoms' shares take in part of that weight.", "These states are calculated without spin–orbit coupling, which would split Cs 5p.", "The remaining notes are on the crystal's structure and ground state.", "The gap of a halide in r²SCAN+rVV10 is typically 25 to 35% too narrow, by our tests."], "values": {"filled_shells": {"Cs 5p": {"electrons_per_atom": 6.0, "centre_eV": -6.49, "lower_mark_eV": -6.5, "upper_mark_eV": -6.2}, "Ga 4s": {"electrons_per_atom": 2.0, "centre_eV": -2.05, "lower_mark_eV": -4.6, "upper_mark_eV": 0.0}, "Ga 4p": {"electrons_per_atom": 0.7, "centre_eV": null, "lower_mark_eV": null, "upper_mark_eV": -1.7}, "Al 3p": {"electrons_per_atom": 1.5, "centre_eV": null, "lower_mark_eV": null, "upper_mark_eV": -2.6}, "Cl 3p": {"electrons_per_atom": 5.5, "centre_eV": -2.18, "lower_mark_eV": -4.1, "upper_mark_eV": -1.2}}, "shares_within_0.3_eV_of_the_valence_band_top_percent": {"Cl 3p": 51, "Ga 4s": 44, "Al 3p": 1, "the rest": 3}, "shares_within_0.3_eV_of_the_conduction_band_bottom_percent": {"Ga 4p": 68, "Cl 3p": 7, "Al 3p": 2, "the rest": 23}, "shares_of_the_highest_filled_state_percent": {"Cl 3p": 53, "Ga 4s": 43, "the rest": 4}, "shares_of_the_lowest_empty_state_percent": {"Ga 4p": 64, "Cl 3p": 6, "the rest": 30}}, "structure": {"cell": {"a": 6.564, "c": 27.837}, "sites": [["Cs", "3a", 0, 0, 0], ["Ga", "3b", 0, 0, 0.5], ["Al", "6c", 0, 0, 0.2534], ["Cl", "6c", 0, 0, 0.3305], ["Cl", "18f", 0.0053, 0.3799, 0.4384]], "relaxed_in": "r²SCAN+rVV10", "starting_structure": "a calculated one from the Alexandria database"}, "ground_state": {"method": "r²SCAN+rVV10", "program": "our DFT code", "energy_above_hull_meV_per_atom": 22, "magnetic_order": "none"}, "notes_on_the_results": {"notes": ["Part of Ga 4p lies far down, among the s bands, which pull its lower mark down to −14.7 eV, and can pull its centre too, which comes out at −4.55 eV, so neither is given as a value.", "Part of Al 3p lies far down, among the s bands, which pull its lower mark down to −14.5 eV, and can pull its centre too, which comes out at −7.88 eV, so neither is given as a value.", "The highest energy at which Cs 5p holds most of the states is −6.43 eV, and the next band begins 1.10 eV above that."]}, "run_times": {"this_property": ["Our DFT code, r²SCAN+rVV10 single point with density of states (12 atoms, 5×5×5 k-mesh, 10×10×10 k-mesh for the density of states): 25 s on 16 vCPUs (Intel Xeon)."]}}